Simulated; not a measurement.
{"material": "amorphous Al₆₇Si₂₆B₇ oxynitride with 48% N", "family": "silicate glasses and oxynitrides", "design": {"base": "Al", "second": "Si", "second_percent": 26, "third": "B", "third_percent": 7, "fourth": null, "fourth_percent": 0, "nitrogen": 48}, "nominal_atomic_percent": {"Al": 28.95, "B": 3.02, "N": 27.26, "O": 29.53, "Si": 11.23}, "method": "One cell of this glass, which learned potentials quenched from the melt and DFT then relaxed. One cell's values scatter about the glass's. Springs kept the hot anions from pairing. So fast a quench leaves more disorder than a real glass has, and the composition may really crystallise or unmix. VASP then calculated the cells in r²SCAN+rVV10 at one k-point, without spin. A cell counts as relaxed if no force is over 0.15 eV/Å. A learned potential proposes how the ions follow a strain or a field, and directions in which it slides are pinned. That can leave one cell's modulus a fifth too high. The moduli are Voigt's averages, an upper bound. Neighbours are counted within 1.32 times the cation's usual distance to its three nearest anions, and their means are over the cations. The mean bond length averages each kind of bond's median. The formation energy is from the elements' crystals and molecules, whose runs had their own cutoff and k-meshes, with no correction. The electrons' responses are plain r²SCAN's. The spectrum is of independent electrons on a finer mesh, with the empty bands raised by HSE06's shift. Tauc's line is fitted where α is 30,000 to 200,000 per cm, and no gap is given where it ends well below the cells' lowest transitions. The index is at 633 nm, from ε∞ in a finite field, with that spectrum's dispersion.", "check_against_measurements": {"summary": "Against measurements on dense films and bulk glasses of oxides and oxynitrides, this method's mean error, and its root-mean-square error in a change, were: density 1% low and 5% (45 cases); Young's modulus 18% low and 21% (29 cases); index 1% high and 3% (34 cases); dielectric constant κ 3% low and 37% (76 cases); Tauc gap 13% low and 23% (31 cases, and 1 with no value). Over amorphous materials of all sorts, they were 1% high and 2% for 50 bond lengths, and 1% high and 13% for 53 coordination numbers. No formation energy or thermal conductivity was compared.", "properties": {"density": {"bar": "met", "least_change_taken_as_resolved": "12%"}, "Young's modulus": {"bar": "missed, with an error in a change of 21% (23% among films), against a bar of 11% and 64% for predicting no change", "least_change_taken_as_resolved": "26%"}, "refractive index": {"bar": "missed, with an error in a change of 4.1% among films, against a bar of 3.5% and 19% for predicting no change", "least_change_taken_as_resolved": "7%"}, "dielectric constant κ": {"bar": "missed, with an error in a change of 37% (45% among films), against a bar of 15% and 90% for predicting no change", "least_change_taken_as_resolved": "57%"}, "Tauc gap": {"bar": "missed, with an error in a change of 23%, against a bar of 9% and 39% for predicting no change", "least_change_taken_as_resolved": "26%"}, "mean bond length": {"bar": "missed, with an error in a change of 2.7% among films, against a bar of 2% and 22% for predicting no change", "least_change_taken_as_resolved": "4%"}, "mean coordination number": {"bar": "missed, with an error in a change of 13% (15% among films), against a bar of 10% and 69% for predicting no change", "least_change_taken_as_resolved": "17%"}}}, "caution": "Some of these results are doubtful; see the notes after them.", "atoms_in_the_cell": {"Al": 29, "B": 3, "N": 28, "O": 30, "Si": 12}, "density_g_per_cm3": 2.965, "youngs_modulus_gpa": 170.341, "mean_coordination": 4.227, "mean_bond_length_angstrom": 1.799, "formation_energy_ev_per_atom": -2.126, "static_dielectric_constant": 8.599, "refractive_index": 1.835, "tauc_gap_ev": 5.022, "bulk_modulus_gpa": 121.671, "shear_modulus_gpa": 67.24, "electronic_dielectric_constant": 3.291, "hse06_gap_between_levels_at_gamma_ev": 4.475, "failures": [], "structure_from_the_learned_potential": {"cubic_cell_side_angstrom": 10.43, "positions_angstrom": {"Al": [[2.31, 9.373, 9.384], [5.928, 0.799, 5.975], [0.401, 1.272, 8.649], [9.453, 4.525, 6.275], [8.409, 2.057, 1.277], [10.222, 3.674, 3.148], [3.417, 10.419, 4.587], [9.704, 9.503, 8.272], [3.246, 2.424, 10.327], [7.744, 9.607, 4.606], [1.757, 5.026, 4.401], [7.636, 1.661, 8.632], [8.761, 1.35, 6.254], [2.408, 7.336, 0.589], [3.49, 3.914, 6.866], [5.397, 5.862, 7.317], [7.863, 4.643, 9.775], [0.716, 7.021, 3.006], [6.805, 7.154, 3.906], [5.793, 3.572, 1.379], [2.806, 4.792, 1.582], [3.05, 10.282, 1.822], [5.712, 9.679, 2.871], [7.604, 4.604, 2.845], [4.808, 4.735, 4.192], [10.32, 0.61, 3.222], [1.384, 7.983, 5.489], [0.327, 5.877, 0.858], [0.096, 9.505, 0.912]], "B": [[8.092, 7.65, 9.578], [1.244, 10.226, 6.316], [0.872, 2.697, 0.655]], "N": [[2.221, 6.91, 4.118], [8.305, 8.374, 8.346], [7.317, 8.693, 3.022], [6.192, 9.815, 1.105], [0.747, 5.162, 2.48], [7.766, 7.915, 5.453], [3.192, 4.102, 3.375], [0.576, 10.02, 9.584], [2.114, 2.859, 1.345], [4.369, 3.961, 0.29], [8.238, 6.033, 3.676], [9.168, 0.829, 7.975], [1.492, 1.204, 6.907], [0.933, 2.184, 3.883], [0.909, 2.778, 9.606], [2.058, 3.808, 5.873], [5.085, 6.575, 4.027], [1.852, 9.756, 5.154], [5.105, 4.352, 6.015], [0.603, 7.674, 1.279], [3.8, 5.385, 8.166], [6.263, 4.344, 8.398], [9.023, 0.155, 1.727], [3.996, 0.961, 0.589], [7.051, 2.077, 6.745], [3.97, 9.127, 3.23], [3.71, 2.677, 8.333], [4.159, 0.961, 5.997]], "O": [[6.262, 0.273, 4.276], [1.192, 10.321, 2.162], [2.913, 9.024, 0.574], [9.67, 6.286, 6.357], [3.271, 10.324, 8.364], [6.97, 9.909, 6.554], [9.117, 0.351, 4.737], [9.89, 2.664, 6.007], [5.943, 3.971, 3.109], [0.425, 9.258, 6.909], [3.493, 6.625, 1.846], [6.203, 0.93, 9.262], [10.26, 7.771, 4.369], [7.204, 4.605, 1.065], [10.396, 4.625, 4.693], [9.312, 4.064, 8.025], [8.197, 2.729, 9.962], [8.538, 3.116, 2.903], [7.648, 6.408, 9.626], [5.899, 7.476, 7.337], [10.202, 2.536, 1.405], [7.711, 4.554, 5.973], [1.978, 5.579, 0.201], [3.341, 1.193, 3.229], [8.484, 8.38, 0.345], [1.117, 5.266, 8.272], [9.736, 4.951, 10.254], [2.343, 7.578, 9.181], [6.494, 1.95, 1.27], [2.213, 7.045, 6.715]], "Si": [[2.328, 6.329, 8.118], [7.777, 9.345, 1.492], [5.643, 0.758, 0.336], [9.02, 6.824, 4.994], [6.58, 3.715, 6.715], [4.649, 4.107, 9.057], [1.061, 2.496, 5.659], [3.302, 1.175, 7.418], [0.138, 4.233, 9.012], [2.461, 2.554, 3.031], [7.234, 8.328, 7.036], [3.732, 7.357, 3.369]]}}, "structure_relaxed_by_dft": {"cubic_cell_side_angstrom": 10.426, "positions_angstrom": {"Al": [[2.325, 9.368, 9.389], [5.932, 0.801, 5.971], [0.406, 1.268, 8.639], [9.449, 4.528, 6.277], [8.4, 2.062, 1.274], [10.217, 3.682, 3.142], [3.431, 10.416, 4.587], [9.708, 9.493, 8.261], [3.234, 2.432, 10.327], [7.731, 9.606, 4.618], [1.748, 5.024, 4.397], [7.635, 1.65, 8.625], [8.763, 1.354, 6.246], [2.413, 7.326, 0.588], [3.487, 3.909, 6.869], [5.383, 5.859, 7.309], [7.873, 4.632, 9.76], [0.73, 7.026, 3.009], [6.807, 7.157, 3.893], [5.785, 3.562, 1.376], [2.778, 4.797, 1.601], [3.044, 10.28, 1.824], [5.713, 9.684, 2.864], [7.596, 4.607, 2.828], [4.807, 4.733, 4.19], [10.312, 0.621, 3.211], [1.376, 7.99, 5.502], [0.329, 5.874, 0.872], [0.094, 9.494, 0.906]], "B": [[8.098, 7.646, 9.567], [1.253, 10.218, 6.31], [0.867, 2.694, 0.666]], "N": [[2.227, 6.915, 4.127], [8.3, 8.369, 8.335], [7.322, 8.702, 3.02], [6.189, 9.804, 1.089], [0.786, 5.161, 2.487], [7.756, 7.897, 5.445], [3.192, 4.099, 3.385], [0.581, 10.017, 9.575], [2.11, 2.858, 1.355], [4.361, 3.962, 0.293], [8.237, 6.038, 3.653], [9.168, 0.823, 7.966], [1.497, 1.206, 6.915], [0.932, 2.182, 3.889], [0.908, 2.774, 9.606], [2.05, 3.821, 5.879], [5.089, 6.571, 4.025], [1.861, 9.76, 5.151], [5.098, 4.35, 6.014], [0.604, 7.669, 1.281], [3.787, 5.375, 8.16], [6.259, 4.355, 8.39], [9.021, 0.16, 1.72], [3.981, 0.959, 0.584], [7.053, 2.076, 6.743], [3.974, 9.126, 3.231], [3.702, 2.675, 8.337], [4.164, 0.97, 5.998]], "O": [[6.253, 0.277, 4.27], [1.188, 10.332, 2.15], [2.91, 9.014, 0.587], [9.659, 6.288, 6.356], [3.28, 10.299, 8.346], [6.974, 9.899, 6.531], [9.117, 0.357, 4.723], [9.893, 2.672, 6.031], [5.939, 3.975, 3.101], [0.422, 9.24, 6.892], [3.485, 6.618, 1.853], [6.19, 0.937, 9.244], [10.26, 7.769, 4.363], [7.204, 4.58, 1.049], [10.384, 4.624, 4.695], [9.288, 4.086, 8.039], [8.199, 2.714, 9.955], [8.529, 3.118, 2.911], [7.678, 6.397, 9.638], [5.883, 7.474, 7.333], [10.189, 2.544, 1.421], [7.712, 4.541, 5.959], [1.976, 5.573, 0.198], [3.345, 1.19, 3.229], [8.491, 8.401, 0.336], [1.095, 5.279, 8.275], [9.737, 4.929, 10.279], [2.346, 7.576, 9.181], [6.486, 1.941, 1.262], [2.209, 7.036, 6.71]], "Si": [[2.325, 6.323, 8.119], [7.772, 9.349, 1.489], [5.627, 0.747, 0.323], [9.017, 6.817, 4.979], [6.578, 3.715, 6.709], [4.649, 4.107, 9.061], [1.065, 2.499, 5.665], [3.31, 1.172, 7.424], [0.134, 4.23, 9.021], [2.465, 2.551, 3.037], [7.228, 8.314, 7.026], [3.735, 7.357, 3.377]]}}, "notes_on_the_results": {"known_limit": "Over the 6 cells of amorphous Al₆₇Si₂₆B₇ oxynitride with 48% N, 2 of the 18 B atoms have only two neighbours. The learned potential's fast quench often leaves such atoms, so boron's coordination here, and the properties that depend on it, needn't be a real glass's."}, "run_times": ["melt and quench on the learned potential PET-MAD-S 1.6 (with VASP's single points, to correct its pressure), 6 runs (97 to 104 atoms): 2,701 to 3,795 s each on 4 vCPUs (Intel Xeon).", "r²SCAN+rVV10 relaxation in VASP, 6 runs (97 to 104 atoms): 222 to 328 s each on 16 vCPUs (AMD EPYC, Intel Xeon).", "r²SCAN response to a field in VASP, 4 runs (97 to 104 atoms): 731 to 1,380 s each on 16 vCPUs (AMD EPYC).", "r²SCAN+rVV10 force constants in VASP, 4 runs (97 to 104 atoms): 549 to 724 s each on 16 vCPUs (AMD EPYC).", "r²SCAN+rVV10 elastic constants in VASP, 6 runs (97 to 104 atoms): 556 to 990 s each on 16 vCPUs (AMD EPYC, Intel Xeon).", "HSE06 levels in VASP, 4 runs (97 to 104 atoms): 88 to 157 s each on 16 vCPUs (AMD EPYC, Intel Xeon).", "r²SCAN optical spectrum in VASP, 4 runs (97 to 104 atoms): 354 to 478 s each on 16 vCPUs (AMD EPYC, Intel Xeon)."]}